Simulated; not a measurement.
{"film": "amorphous In–Ga–Zn oxide (In:Ga:Zn = 1:1:2)", "defect": "one added H", "method": "Plane-wave PAW DFT in VASP 6.6.1, with the potentials In_d, Ga_d_GW, Zn, O and H, at 450 eV, in a periodic amorphous cell of about 72 metal atoms, made self-consistent at the one k-point (¼, ¼, ¼). Each run begins with a rough one in PBEsol, which in a charged cell gives a BRMIX warning, as it starts from neutral atoms. Every run is a single point at a structure that r²SCAN relaxed in our DFT code, in a cell that a learned potential had quenched. A defect's structure is a minimum from a search about one site. It needn't be the lowest there, nor its charge the stable one. The cell has one defect for about 100 O, and a uniform background cancels any charge. Its O are matched to the perfect film's by the least movement, which also names any vacant site, and a distance from the defect is from the nearest of that site and its H. r²SCAN and LAK are meta-GGAs, and HSE06 is a screened hybrid. A shift is a core electron's binding energy, as XPS sees it, less its element's mean in the perfect cell. An initial-state shift has no hole, and is that of the depth of r²SCAN's 1s level, for the metals too. A shift with the hole comes from the cost in total energy of taking an electron from one atom's O 1s, In 3d, Ga 2p or Zn 2p shell and out of the cell, while the valence electrons relax, without spin, and the atoms and the other core electrons are held. That cost less the 1s level's depth is set against its mean over eight O, or two atoms of that metal, drawn at random from the perfect cell, and the difference is added to the initial-state shift. A defect's cell is aligned with the perfect one on the levels of the half of the atoms that lie furthest from the defect. The atoms described are any hydroxyl's O, the nearest metal to any H on metal and, where electrons are trapped, the nearby metal or pair of metals whose spheres gain most s electrons in r²SCAN. Beside an H, those must also match the metals that hold the electrons in our DFT code. If that leaves no O or no metal, the most changed one is added, which is that within 4 Å whose 1s level the defect moves most, up or down. In, Ga and Zn count as bonded to O within 2.65, 2.35 and 2.5 Å, and to H within 2.45, 2.2 and 2.25, and H to O within 1.3.", "film's_making": "The film is modelled by 8 cubic, periodic and stoichiometric cells of 162 atoms, with no surface and no hydrogen of their own. A learned potential cooled each from a melt, at 30 K/ps from 1,900 to 700 K, at no pressure. Most compositions were cooled more slowly, but those like this one then tend to crystallise. r²SCAN relaxed the cells to zero pressure, though a cube keeps a shear stress of about 1 GPa, and aged them: it put a vacancy (neutral, and +2) or a proton at each O, or a hydride beside each metal atom, relaxed, undid that and relaxed again, and kept any form that was over 0.04 eV lower with no O–O or metal–metal bond. A wider search can still find lower ones. A sputtered or ALD film isn't made so, and its structure may differ.", "known_errors": "An initial-state shift can have the wrong sign beside a defect: in our first 450 or so defects, r²SCAN's hole added 0.4 to 1.0 eV at a hydroxyl, and took 0.3 to 1.0 eV from a metal with trapped electrons, 0.2 ± 0.1 from a hydride's metal and 0.1 ± 0.2 from an O beside a vacancy. Beside a charged defect that was alone, with no free carriers, the shifts would be roughly 0.2 eV higher for each positive charge and lower for each negative one, which can be 100% of them, and that isn't added. The few drawn atoms leave the zero of the shifts with a hole unsure by about 0.04 eV, or 8% of a shift of 0.5 eV. In five defects' cells, a cutoff of 600 eV or four k-points moved r²SCAN's shifts by at most 0.01 eV, or 2% of their mean size. Between gases, such shifts were within about 5% of those of PySCF with all electrons, though each metal had only two or three gases. No larger cell was tried, and no second code has repeated a film.", "lab_check": "Against hydroxyls' measured O 1s shifts in eight crystalline hydroxides and oxyhydroxides, r²SCAN's were 14% (0.16 eV) off on average, mostly too small, which passes our bar of 25%. LAK's and HSE06's were 12% off. In amorphous InGaZnO₄, ZnGa₂O₄ and ZnAl₂O₄, seven separations of O 1s from a metal's line, less the same in that metal's own oxide, were 92% (0.23 eV) off in r²SCAN, which misses that bar, though the sources themselves scatter by 0.1 to 0.3 eV. The shifts of metal–metal bonds in GaSe and InSe had the right sign and were 33% too small, but are too few for a test. No shift at a vacancy or a hydride was checked.", "series": "XPS shifts: added H atoms in amorphous In–Ga–Zn oxide (In:Ga:Zn = 1:1:2)", "cell": {"name": "cell 8, site 79", "atoms_with_no_defect": "In18 Ga18 Zn36 O90", "side_Å": 12.73, "film's_density_g/cm³": 5.67}, "charge": "−1", "hydrogen_is": "H on metal", "atoms_within_4_Å_of_the_defect_or_described_below,_by_their_numbers_in_this_cell,_xyz_in_Å": "H 162: 0.00 0.00 0.00; Ga 20: 0.53 -1.51 -0.39; In 7: -2.01 -0.10 0.91; O 85: -1.30 -1.99 0.29; O 132: 2.23 -0.60 -0.99; Zn 54: -1.19 1.29 -1.88; O 96: -1.45 1.89 1.19; Zn 64: 2.12 1.34 -1.08; O 159: 0.52 2.06 -1.82; O 92: 2.07 2.00 0.76; O 142: -2.81 0.42 -1.00; O 111: 0.33 -2.24 -2.16; O 153: 1.41 -2.81 0.60; O 79: 1.97 -0.54 2.69; Ga 31: 2.84 0.90 1.99; O 115: -1.53 -0.12 -3.31; O 89: -1.09 0.61 3.52; Ga 21: -0.19 -1.30 -3.71; In 5: 0.99 3.69 0.94; Zn 63: 3.75 -1.22 0.02; Zn 68: 0.49 -0.54 3.92; Zn 66: 2.63 -0.97 -2.84", "about_this_form": ["This form came from a search for H on metal, which usually isn't the lowest at this charge: in r²SCAN a hydroxyl beside a metal–metal bond is often lower.", "The film doesn't go back once this defect is undone, so its changes include a lasting rearrangement."], "atoms": [{"line": "O 1s of atom 85", "is": "the most changed O within 4 Å", "neighbours_(and_how_many_O_each_metal_has)": "Ga at 1.81 Å (4 O), Ga at 2.01 Å (4 O), In at 2.11 Å (4 O)", "from_the_defect_Å": 2.4, "in_the_perfect_film": "Ga at 1.88 Å (4 O), Ga at 1.91 Å (4 O), In at 2.16 Å (4 O)", "moved_from_there_Å": 0.54, "initial-state_shift_in_r²SCAN_eV": -0.15, "of_which_the_change_from_the_perfect_film_eV": -0.93, "shift_with_the_hole_eV": {"r²SCAN": 0.0, "LAK": 0.04, "HSE06": 0.01}}, {"line": "Ga 2p of atom 20", "is": "the nearest metal to an H on metal", "neighbours": "O at 1.86, 1.93, 2.01 and 2.02 Å; H at 1.64 Å; nearest metal Zn at 3.11 Å", "from_the_defect_Å": 1.64, "in_the_perfect_film": "O at 1.82, 1.88, 1.88 and 1.90 Å; nearest metal Zn at 2.92 Å", "moved_from_there_Å": 1.01, "initial-state_shift_in_r²SCAN_eV": -0.03, "of_which_the_change_from_the_perfect_film_eV": -0.4, "shift_with_the_hole_eV": {"r²SCAN": -0.2, "LAK": -0.18, "HSE06": -0.22}}], "other_atoms_within_4_Å": {"columns": "the atom (and its neighbours), its distance from the defect in Å, its initial-state shift in r²SCAN, and the change in that from the perfect film, in eV", "rows": ["In 7 (4 O and 1 H, was 4 O) 2.21 0.32 -0.12", "O 132 (GaZn3) 2.51 0.14 -0.43", "Zn 54 (4 O) 2.57 0.01 0.18", "O 96 (InGaZn) 2.66 -0.17 0.10", "Zn 64 (4 O) 2.73 -0.35 -0.15", "O 159 (InZn2) 2.79 -0.56 -0.07", "O 92 (InGaZn) 2.98 0.03 0.12", "O 142 (In3Zn) 3.02 -0.18 -0.04", "O 111 (Ga2Zn, was GaZn2) 3.13 0.14 0.56", "O 153 (GaZn2) 3.21 -0.33 -0.18", "O 79 (GaZn2, was Ga2Zn) 3.38 -0.28 -0.54", "Ga 31 (4 O) 3.59 -0.31 -0.33", "O 115 (In2GaZn) 3.65 0.15 0.16", "O 89 (Ga2Zn) 3.74 0.08 -0.13", "Ga 21 (4 O) 3.93 0.06 0.39", "In 5 (4 O, was 5 O) 3.94 0.22 0.06", "Zn 63 (4 O) 3.94 -0.21 -0.10", "Zn 68 (4 O) 3.99 -0.22 0.22", "Zn 66 (4 O) 3.99 0.26 -0.12"]}, "initial-state_shifts_in_r²SCAN_of_the_cell's_90_O": {"mean_change_from_the_perfect_film_of_the_11_within_4_Å_eV": -0.13, "greatest_eV": {"here": 0.64, "at_the_same_sites_in_the_perfect_film": 0.78}, "number_over_+0.8_eV": {"here": 0, "at_the_same_sites_in_the_perfect_film": 0}}, "rough_addition_to_the_shifts_beside_the_defect_if_it_were_alone,_with_no_background_or_free_carriers,_as_a_point_charge_in_the_film's_calculated_static_permittivity_eV": -0.23, "mean_seconds_for_one_hole_on_16_vCPUs,_with_the_last_two_starting_from_r²SCAN's_orbitals": {"the start in PBEsol": 247, "r²SCAN": 387, "LAK": 466, "HSE06": 2530}, "run_times": ["r²SCAN ground state, with core levels and field gradients, in VASP, 2 runs (162 to 163 atoms): 625 to 724 s each on 16 vCPUs (AMD EPYC, Intel Xeon).", "single points with a core hole in r²SCAN, then LAK, then HSE06, in VASP, 2 runs (163 atoms): 3,504 to 3,758 s each on 16 vCPUs (AMD EPYC, Intel Xeon).", "LAK ground state, with core levels and field gradients, in VASP (163 atoms): 1,029 s on 16 vCPUs (AMD EPYC).", "HSE06 ground state, with core levels and field gradients, in VASP (163 atoms): 3,804 s on 16 vCPUs (AMD EPYC)."]}